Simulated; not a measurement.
{"formula": "KN3", "space_group": "I4/mcm", "property": "infrared spectrum", "method": {"name": "r²SCAN, from the harmonic vibrations at Γ and the Born charges", "program": "dft", "known_error": "In our tests of r²SCAN on 200 measured infrared and Raman lines of 41 crystals, half of the frequencies were within 1.6% and nine in ten within 7%, soft ones worst, but no intensity was compared with a measurement."}, "notes": ["The lines are at their harmonic, transverse frequencies. Stability away from Γ wasn't calculated. Intensities are areas, averaged over directions and for a mole of the formula as it's written. A relative one has the largest as 100, and is null where symmetry forbids the line. Brackets give the direction of the field that is absorbed. Only the main shares of the kinetic energy are given.", "The remaining notes are on the crystal's structure and ground state.", "r²SCAN makes azides too stable beside N₂. So an azide can seem stable though the real one would release energy by giving off N₂.", "The gap in r²SCAN is typically 20 to 30% too narrow, by our tests."], "values": {"infrared_active_lines": 6, "strongest_line_cm-1": 2109, "its_intensity_km_per_mol": 1771, "total_intensity_km_per_mol": 2010, "highest_polar_longitudinal_frequency_cm-1": 2168, "lines": [{"frequency_cm-1": 103, "symmetry": "B1u", "relative_intensity": null, "raman_active": false, "kinetic_energy": "N 100%", "motion": "shifts N₃ groups"}, {"frequency_cm-1": 107, "symmetry": "Eg", "relative_intensity": null, "raman_active": true, "kinetic_energy": "K 85%"}, {"frequency_cm-1": 139, "symmetry": "Eu (⊥ c)", "relative_intensity": 6, "raman_active": false, "kinetic_energy": "N 63%, K 37%", "motion": "shifts N₃ groups"}, {"frequency_cm-1": 142, "symmetry": "A2u (∥ c)", "relative_intensity": 4, "raman_active": false, "kinetic_energy": "K 52%, N 48%"}, {"frequency_cm-1": 147, "symmetry": "A2g", "relative_intensity": null, "raman_active": false, "kinetic_energy": "K 93%"}, {"frequency_cm-1": 155, "symmetry": "Eg", "relative_intensity": null, "raman_active": true, "kinetic_energy": "N 85%", "motion": "turns N₃ groups"}, {"frequency_cm-1": 169, "symmetry": "B1g", "relative_intensity": null, "raman_active": true, "kinetic_energy": "N 100%", "motion": "turns N₃ groups"}, {"frequency_cm-1": 171, "symmetry": "Eu (⊥ c)", "relative_intensity": 2, "raman_active": false, "kinetic_energy": "N 85%", "motion": "shifts N₃ groups"}, {"frequency_cm-1": 215, "symmetry": "A2g", "relative_intensity": null, "raman_active": false, "kinetic_energy": "N 93%", "motion": "turns N₃ groups"}, {"frequency_cm-1": 661, "symmetry": "A2u (∥ c)", "relative_intensity": 0, "raman_active": false, "kinetic_energy": "N 100%", "motion": "bends N₃ groups"}, {"frequency_cm-1": 668, "symmetry": "B1u", "relative_intensity": null, "raman_active": false, "kinetic_energy": "N 100%", "motion": "bends N₃ groups"}, {"frequency_cm-1": 669, "symmetry": "Eu (⊥ c)", "relative_intensity": 1, "raman_active": false, "kinetic_energy": "N 100%", "motion": "bends N₃ groups"}, {"frequency_cm-1": 1367, "symmetry": "B2g", "relative_intensity": null, "raman_active": true, "kinetic_energy": "N 100%", "motion": "stretches N–N symmetrically"}, {"frequency_cm-1": 1369, "symmetry": "A1g", "relative_intensity": null, "raman_active": true, "kinetic_energy": "N 100%", "motion": "stretches N–N symmetrically"}, {"frequency_cm-1": 2109, "symmetry": "Eu (⊥ c)", "relative_intensity": 100, "raman_active": false, "kinetic_energy": "N 100%", "motion": "stretches N–N antisymmetrically"}]}, "structure": {"cell": {"a": 6.101, "c": 7.018}, "sites": [["K", "4a", 0, 0, 0.25], ["N", "4d", 0, 0.5, 0], ["N", "8h", 0.1363, 0.6363, 0]], "relaxed_in": "r²SCAN", "starting_structure": "a measured one from the Crystallography Open Database"}, "ground_state": {"method": "r²SCAN", "program": "dft", "energy_above_hull_meV_per_atom": 0, "magnetic_order": "none"}, "notes_on_the_results": {"notes": ["By symmetry, the optical modes are A1g + B1g + B2g + 2Eg, seen in Raman spectra alone; 2A2u + 4Eu, seen in infrared spectra alone; and 2A2g + 2B1u, seen in neither.", "Only a few kinds of bond are examined in naming a mode's motion, so it may also stretch others. The measured lines, matched by symmetry and order, are as quoted by Ramesh Babu and Vaitheeswaran (arXiv:1311.0979).", "The Born charges, as means over directions and each element's atoms, are 1.20 for K and −0.40 for N. A line's dipole needn't follow from the mean Born charges, since their principal values run from −2.46 to 3.73 for N."]}, "run_times": {"this_property": ["r²SCAN DFPT Γ-point phonons, permittivity and Born charges with their ground state (8 atoms, 4×4×4 k-mesh, further k-points of its own for the field's response): 38 s on 4 vCPUs (Intel Xeon)."]}}